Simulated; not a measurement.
{"material": "perovskite BaTiO₃ with 1 In for Ti and 1 Nb for Ti in 8 formula units, in the lowest arrangement found, stress-free", "wanted": "its permittivity, soft modes and gap, as a capacitor's dielectric", "series": ["perovskite ATiO₃ with 1 In for Ti and 1 Nb for Ti in 8 formula units, in the lowest arrangement found, stress-free: A changes", "perovskite BaTiO₃ with 1 M for Ti and 1 Nb for Ti in 8 formula units, in the lowest arrangement found, stress-free: M changes", "perovskite BaTiO₃ with 1 In for Ti and 1 M for Ti in 8 formula units, in the lowest arrangement found, stress-free: M changes", "perovskite BaTiO₃ with 1 In for Ti in 8 formula units, made neutral, in the lowest arrangement found, stress-free: what makes it neutral changes", "perovskite BaMO₃ with 1 In for M and 1 Nb for M in 8 formula units, in the lowest arrangement found, stress-free: M changes"], "method": "Plane-wave PAW DFT in VASP 6.6.1 (a patched build, r10), at 0 K and without spin, in a neutral periodic cell, Ba₈Ti₆InNbO₂₄. It has a cutoff of 600 eV, mostly the GW potentials, a correction for Pulay stress, and 8 k-points, moved a quarter of a step off Γ. The learned potential PET-MAD relaxed all 3 distinct arrangements of the added and missing atoms. It then searched for distortions from 40 shaken starts, and PBEsol relaxed its lowest 3 minima and went on from the lowest. As the cell repeats, its added Nb and In atoms form endless rows of sites under 4 Å apart. Each functional relaxed the atoms and the lattice itself, and went on downhill wherever a vibration at Γ was unstable, alone or with a strain, whose stiffness was taken from the learned potential. So only distortions with this cell's period were tried. Force constants are by central differences: along all 117 directions in PBEsol, and along the soft and polar ones (14 in r²SCAN+rVV10 and 14 in the LDA) in the others, with PBEsol's between the rest. Optical permittivities and Born charges are by perturbation theory, which VASP doesn't have for meta-GGAs. So each permittivity that is labelled r²SCAN+rVV10 has that functional's structure and forces, but PBEsol's optical part and Born charges on that structure. For fields of 1 MV/cm, the atoms are relaxed at fixed strain under the field's forces on their zero-field Born charges, with the symmetry that the field leaves. Gaps are on a finer mesh through Γ. A hybrid's is for the r²SCAN+rVV10 structure, as PBEsol's gap there plus the hybrid's change from it on a coarse mesh. The dielectric-dependent hybrid is PBE0 with its share of exact exchange set to 1 over PBEsol's mean optical permittivity there.", "definitions": "Permittivities are relative and at fixed strain, for one domain with classical ions at 0 K, and have no part from moving walls, hopping defects or carriers. a, b and c are the conventional axes of the ideal perovskite structure, as this cell deforms them. Where it shears them, values along a, b and c are along the three perpendicular directions that lie nearest to them. A mean is a third of the trace. A numerical range is for every force constant being 0.1 eV/Å² stiffer or softer, and a permittivity is given as over a value where a direction that carries a dipole is too flat to resolve. The permittivity between two fields is the change in electric displacement over the change in field, each applied to the relaxed cell. An axis's soft mode is the lowest transverse vibration that gives at least a tenth of the ions' permittivity along it, or else the one that gives most. Where several give about a tenth, a slight change in the forces can change which that is. A negative frequency is an imaginary one. A polar distortion is one that allows a polarisation which the ions on their ideal sites wouldn't, and may be only a dopant's off-centring. Shifts are from the nearest ideal sites, less the anions' mean shift. Their polarisation has no part from the electrons, and includes that of the atoms that move around a dopant or vacancy, which isn't ferroelectricity. Space groups hold within 0.012 Å, and coordinations are Hoppe's effective ones. A cell's framework is the bonds of the cations on Ti's sites, up to 1.3 times each one's mean length. The cell counts as its phase while it keeps most of the ideal framework's bonds, gains few others, and keeps roughly its shape, so it may be tilted, distorted, or rebuilt around a dopant.", "known_errors": ["Against measurements, where the first method is judged by marks that were set beforehand. In these checks alone, a cell with any polar distortion counts as having a 1/ε of 0, since none of the measured crystals is ferroelectric.", "1/ε of titanates and KTaO₃ at room temperature, in r²SCAN+rVV10, PBEsol and the LDA: 5 values are off by a mean 46%, 61% and 32%, or with signs −43%, −61% and −12% (mark 20%). That misses. Scored again afterwards, with each polar cell's own permittivity: 5 values are off by a mean 36%, 42% and 32%, or with signs −33%, −41% and −12%.", "1/ε of rutile, titanates and BaZrO₃ under 50 K, in r²SCAN+rVV10, PBEsol and the LDA: 6 values are off by a mean 32%, 49% and 31%, or with signs −27%, −49% and −2.7% (mark 20%). That misses.", "1/ε between undoped oxides or their axes, in r²SCAN+rVV10, PBEsol and the LDA: 20 changes are off by 23%, 24% and 26% of their mean size (mark 50%); the sign is right in 20, 20 and 20 of 20 (mark 80%). That passes. Scored again afterwards, with each polar cell's own permittivity: 20 changes are off by 24%, 26% and 26% of their mean size; the sign is right in 20, 19 and 20 of 20.", "1/ε with doping or alloying, in rutile, perovskites and MgO, where Al in rutile has only a sign, in r²SCAN+rVV10, PBEsol and the LDA: 7 changes are off by 132%, 122% and 136% of their mean size (mark 50%); the sign is right in 8, 5 and 7 of 10 (mark 80%). That misses. Scored again afterwards, with each polar cell's own permittivity: 7 changes are off by 62%, 72% and 63% of their mean size; the sign is right in 8, 6 and 7 of 10.", "Whether a crystal, alloy or strained film is ferroelectric when cold, in r²SCAN+rVV10, PBEsol and the LDA: it's right in 17, 15 and 17 of 19 (mark 80%). That passes.", "SrTiO₃'s permittivity between ±1 MV/cm at room temperature, from a fit that is probably extrapolated, and which of two directions in rutile a field lowers more, in r²SCAN+rVV10, PBEsol and the LDA: 1 value is off by 39%, 54% and 17%, or with signs 39%, 54% and 17% (mark 30%); the sign is right in 1, 1 and 1 of 1 (mark 100%). That misses.", "Undoped oxides' soft modes at room temperature, in r²SCAN+rVV10, PBEsol and the LDA: 11 values are off by a mean 17%, 27% and 15%, or with signs −14%, −27% and −9% (mark 15%). That misses.", "Undoped oxides' lattice constants at room temperature, in r²SCAN+rVV10, PBEsol and the LDA: 12 values are off by a mean 0.2%, 0.3% and 1.2%, or with signs −0.2%, −0.3% and −1.2% (mark 0.5%). That passes.", "Undoped oxides' optical permittivity, which for the first method is PBEsol's on its structure, in r²SCAN+rVV10, PBEsol and the LDA: 7 values are off by a mean 15%, 16% and 15%, or with signs 15%, 16% and 15% (mark 10%). That misses.", "Undoped oxides' gaps, mostly optical ones, in HSE06, the dielectric-dependent hybrid, r²SCAN+rVV10, PBEsol and the LDA: 18 values are off by a mean 8%, 6%, 29%, 42% and 40%, or with signs −2.6%, 3.0%, −29%, −42% and −40% (mark 10%); 11 changes are off by 38%, 20%, 38%, 48% and 43% of their mean size (mark 50%); the sign is right in 10, 11, 10, 9 and 10 of 11 (mark 80%). That passes.", "A ferroelectric cell's permittivity is that of one frozen domain. So a dopant or strain that makes it more polar can lower it here, and yet raise it at room temperature, by bringing the Curie point nearer. No such permittivity has a check against measurements.", "A finer k-mesh moved a soft mode's force constant by up to 0.1 eV/Å² in rutile, anatase and SrTiO₃, which is about 3% of a permittivity of 100, and 30% of one of 1,000. Equivalent axes can differ by as much. Four cases were repeated whole on finer meshes, which moved their gaps by under 1%.", "In the first 63 repeats in Quantum ESPRESSO, with other potentials, PBEsol's 1/ε differed by a median 3%. Soft crystals differed more: KTaO₃'s permittivity was about 330 here and 2,500 there, and BaO's 109 and 75.", "A doped cell is one arrangement, and not an average over them. So the arrangement, and the cell's shape, can decide the sign of a change, and of a trend with the share.", "The learned potential slightly favours polar forms. Of the first 135 cells that were searched again from another seed, two ended lower, by 1 and 4 meV per formula unit. "], "doubts": ["Some of these results are doubtful; see the notes after them."], "static_permittivity_along_a_b_c": {"r²SCAN+rVV10": [63.2, 27.7, 63.2], "PBEsol": [71.1, 30.5, 71.1], "LDA": [89.2, 35.6, 89.2]}, "mean_static_permittivity": {"r²SCAN+rVV10": 51.4, "PBEsol": 57.5, "LDA": 71.3}, "principal_static_permittivities": {"r²SCAN+rVV10": [25.6, 56.6, 71.9], "PBEsol": [28.4, 64.0, 80.3], "LDA": [33.4, 82.5, 98.1]}, "optical_permittivity_along_a_b_c": {"PBEsol on the r²SCAN+rVV10 structure": [5.64, 5.42, 5.64], "PBEsol": [5.67, 5.45, 5.67], "LDA": [5.82, 5.6, 5.82]}, "along c (the most polarisable axis in PBEsol)": {"static_permittivity's_numerical_range": {"r²SCAN+rVV10": [61.1, 65.4], "PBEsol": [68.4, 74.0], "LDA": [85.4, 93.3]}, "permittivity_between_fields_of_±1_MV_per_cm": {"r²SCAN+rVV10": 86.5, "PBEsol": 147, "LDA": 192}, "polarisation_gained_in_each_field_uC_per_cm2": {"r²SCAN+rVV10": [10.94, 4.2], "PBEsol": [21.19, 4.71], "LDA": [28.18, 5.72]}, "energy_stored_in_each_field_J_per_cm3": {"r²SCAN+rVV10": [5.6, 1.94], "PBEsol": [7.19, 2.18], "LDA": [3.06, 2.58]}}, "soft_mode_along_a_b_c_per_cm": {"r²SCAN+rVV10": [116, 170, 116], "PBEsol": [111, 159, 111], "LDA": [110, 168, 110]}, "its_share_of_the_ions'_permittivity": {"r²SCAN+rVV10": [0.12, 0.24, 0.12], "PBEsol": [0.13, 0.24, 0.13], "LDA": [0.15, 0.2, 0.15]}, "the_cell's_lowest_and_highest_optical_vibration_per_cm": {"PBEsol": [90, 802]}, "gap_eV": {"r²SCAN+rVV10": 2.46, "PBEsol": 2.07, "LDA": 1.92, "HSE06": 3.56, "dielectric-dependent hybrid": 3.69}, "dielectric-dependent_hybrid's_share_of_exact_exchange": 0.18, "space_group": {"r²SCAN+rVV10": "Cm, with a polar distortion", "PBEsol": "Cm, with a polar distortion", "LDA": "Cm, with a polar distortion"}, "a_b_c_A": {"r²SCAN+rVV10": [4.029, 4.083, 4.029], "PBEsol": [4.015, 4.071, 4.015], "LDA": [3.978, 4.022, 3.978]}, "angles_deg": {"r²SCAN+rVV10": [89.8, 89.9, 89.8], "PBEsol": [89.8, 89.9, 89.8], "LDA": [89.9, 90.0, 89.9]}, "volume_per_formula_unit_A3": {"r²SCAN+rVV10": 66.27, "PBEsol": 65.64, "LDA": 63.65}, "mean_polar_shift_of_Ti_along_a_b_c_A": {"r²SCAN+rVV10": [-0.086, -0.153, -0.086], "PBEsol": [-0.083, -0.153, -0.083], "LDA": [-0.063, -0.13, -0.063]}, "polarisation_of_the_ions'_shifts_by_formal_charges_uC_per_cm2": {"r²SCAN+rVV10": 20.4, "PBEsol": 20.6, "LDA": 17.0}, "mean_angle_at_the_anions_that_join_octahedra_deg": {"r²SCAN+rVV10": 173.0, "PBEsol": 173.0, "LDA": 174.2}, "what_explains_them_in_r²SCAN+rVV10": {"by_element": {"Ba": {"mean_bond_A": 2.858, "shortest_bond_A": 2.77, "coordination": 11.9, "largest_shift_A": 0.14, "mean_PBEsol_born_charge_along_a_b_c_e": [2.78, 2.84, 2.78]}, "Ti": {"mean_bond_A": 1.937, "shortest_bond_A": 1.823, "coordination": 4.9, "largest_shift_A": 0.21, "mean_PBEsol_born_charge_along_a_b_c_e": [6.03, 5.55, 6.03]}, "Nb": {"mean_bond_A": 1.984, "shortest_bond_A": 1.93, "coordination": 5.8, "largest_shift_A": 0.09, "mean_PBEsol_born_charge_along_a_b_c_e": [7.88, 6.61, 7.88]}, "In": {"mean_bond_A": 2.14, "shortest_bond_A": 2.134, "coordination": 6.0, "largest_shift_A": 0.05, "mean_PBEsol_born_charge_along_a_b_c_e": [4.23, 4.25, 4.23]}, "O": {"largest_shift_A": 0.14, "mean_PBEsol_born_charge_along_a_b_c_e": [-2.94, -2.79, -2.94]}}, "framework's_bonds": {"ideal": 48, "lost": 0, "new": 0}, "valence_edge": {"over_the_mean_potential_at_the_oxygen_cores_eV": 122.19, "elements'_shares": {"O": 0.99}}, "conduction_edge": {"over_the_mean_potential_at_the_oxygen_cores_eV": 124.66, "elements'_shares": {"Ti": 0.68, "Nb": 0.21, "O": 0.1}}}, "changes": {"from": "perovskite BaTiO₃, stress-free", "1000 over the mean static permittivity": {"r²SCAN+rVV10": -1.0, "PBEsol": -0.5, "LDA": 2.8, "methods_agree_on_the_sign": "no"}, "the permittivity between fields of ±1 MV/cm along the most polarisable axis": {"r²SCAN+rVV10": 33.1, "PBEsol": 80.6, "LDA": -67.0, "methods_agree_on_the_sign": "no"}, "the gap, in eV": {"r²SCAN+rVV10": -0.29, "PBEsol": -0.25, "LDA": -0.21, "HSE06": -0.31, "dielectric-dependent hybrid": -0.19, "methods_agree_on_the_sign": "yes"}}, "r²SCAN+rVV10_structure": {"cell_A": [[8.057, 0.012, 0.006], [0.012, 8.167, 0.012], [0.006, 0.012, 8.057]], "fractional_positions": {"Ba": "0.9938 0.9921 0.0008; 0.9949 0.9919 0.4949; 0.9946 0.4995 0.0001; 0.9955 0.4991 0.4955; 0.5011 0.9923 0.0011; 0.5008 0.9921 0.4938; 0.5003 0.4994 0.0003; 0.5001 0.4995 0.4946", "Ti": "0.2388 0.2380 0.2442; 0.2394 0.7329 0.2499; 0.7395 0.2390 0.2395; 0.7442 0.2380 0.7388; 0.7419 0.7359 0.2419; 0.7499 0.7329 0.7394", "Nb": "0.2459 0.2501 0.7459", "In": "0.2503 0.7506 0.7503", "O": "0.2524 0.2528 0.0033; 0.0074 0.2541 0.2526; 0.2517 0.0152 0.2507; 0.2525 0.2528 0.5020; 0.0020 0.2528 0.7525; 0.2520 0.0138 0.7520; 0.2535 0.7551 0.0163; 0.0030 0.7514 0.2519; 0.2514 0.5052 0.2506; 0.2535 0.7547 0.4855; 0.9855 0.7547 0.7535; 0.2518 0.4893 0.7518; 0.7526 0.2542 0.0079; 0.5079 0.2542 0.2526; 0.7524 0.0113 0.2524; 0.7526 0.2541 0.5074; 0.5033 0.2528 0.7524; 0.7507 0.0152 0.7517; 0.7519 0.7517 0.0096; 0.5096 0.7517 0.2519; 0.7525 0.5074 0.2525; 0.7519 0.7514 0.5030; 0.5163 0.7551 0.7535; 0.7506 0.5052 0.7514"}}, "notes_on_the_results": {"doubts": ["In PBEsol and the LDA a field of 1 MV/cm seems to switch the cell to another polarisation or form, which may even lie slightly lower, so the permittivity between the fields includes that jump, and may not be reversible.", "In r²SCAN+rVV10 a field of 1 MV/cm polarises it over 50% more than its static permittivity would, so it's probably driven into or near another form, and may not come back.", "In r²SCAN+rVV10, PBEsol and the LDA the cell is polar, so its permittivity may be a frozen ferroelectric's, and far from that at room temperature."]}, "run_times": ["a search with the learned potential PET-MAD (40 atoms): 176 s on 16 vCPUs (Intel Xeon).", "PBEsol relaxation in VASP, 4 runs (40 atoms): 339 to 531 s each on 32 vCPUs (AMD EPYC, Intel Xeon).", "PBEsol forces on displaced atoms in VASP, 8 runs (40 atoms): 1,441 to 2,614 s each on 32 vCPUs (AMD EPYC, Intel Xeon).", "r²SCAN+rVV10 relaxation in VASP, 2 runs (40 atoms): 1,256 to 1,489 s each on 32 vCPUs (AMD EPYC, Intel Xeon).", "PBEsol permittivity and Born charges by perturbation theory in VASP, 2 runs (40 atoms): 2,285 to 3,629 s each on 32 vCPUs (AMD EPYC, Intel Xeon).", "r²SCAN+rVV10 forces on displaced atoms in VASP, 4 runs (40 atoms): 1,217 to 1,925 s each on 32 vCPUs (AMD EPYC, Intel Xeon).", "r²SCAN+rVV10 relaxation under constant forces in VASP, 4 runs (40 atoms): 1,080 to 3,807 s each on 32 vCPUs (Intel Xeon).", "r²SCAN+rVV10 levels on a fine mesh in VASP (40 atoms): 772 s on 32 vCPUs (Intel Xeon).", "PBEsol relaxation under constant forces in VASP, 3 runs (40 atoms): 535 to 1,297 s each on 32 vCPUs (AMD EPYC, Intel Xeon).", "PBEsol levels on a fine mesh in VASP, 2 runs (40 atoms): 500 to 851 s each on 32 vCPUs (AMD EPYC).", "LDA relaxation in VASP (40 atoms): 972 s on 32 vCPUs (AMD EPYC).", "LDA forces on displaced atoms in VASP, 2 runs (40 atoms): 247 to 1,969 s each on 32 vCPUs (AMD EPYC, Intel Xeon).", "LDA permittivity and Born charges by perturbation theory in VASP (40 atoms): 1,832 s on 32 vCPUs (AMD EPYC).", "LDA relaxation under constant forces in VASP, 3 runs (40 atoms): 665 to 1,252 s each on 32 vCPUs (AMD EPYC, Intel Xeon).", "LDA levels on a fine mesh in VASP (40 atoms): 546 s on 32 vCPUs (AMD EPYC).", "HSE06 single point in VASP (40 atoms): 806 s on 32 vCPUs (AMD EPYC).", "dielectric-dependent hybrid single point in VASP (40 atoms): 964 s on 32 vCPUs (AMD EPYC)."]}